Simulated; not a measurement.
{"formula": "Rb3USn2S6", "space_group": "C2/m", "property": "refractive index and optical absorption", "method": {"name": "r²SCAN+rVV10 by independent particles, moved to HSE06's gap, without excitons, local fields, phonons or spin–orbit coupling", "program": "dft", "known_error": "We have no test on magnets, and in our tests on 54 other crystals with direct gaps over 1.2 eV, it missed the refractive index measured below the gap by 3% on average."}, "notes": ["In a magnet one shift for all transitions is crude, and those within an ion's own shell, which colour many such crystals, are missing. With uranium, spin–orbit coupling could lower the edge by anything from almost nothing to about 1.2 eV, and no value from this spectrum is corrected for that. If p, d or f levels of uranium form a band edge, spin–orbit coupling mixes them, which can brighten a weak or forbidden transition, though not one that parity forbids, and can shrink the spread between polarisations. r²SCAN+rVV10 misplaces the f levels of uranium, so the transitions from or to them are unreliable.", "Spin–orbit coupling, which is left out, splits a partly filled f shell, and may change the gap and this spectrum markedly.", "The onsets share the error of HSE06's gap. We have no test on such magnets, and in our tests on four magnetic dioxides of actinides HSE06 missed the measured gap by 0.3 eV on average.", "The remaining notes are on the crystal's structure and ground state.", "A partly filled 5f shell has several states in r²SCAN, and a calculation can end in one that is up to 0.1 eV per atom above the lowest, with another gap and another ranking of the magnetic orders.", "The ground state's moments on uranium are the spins alone, without the orbital moments that spin–orbit coupling brings. The real moments on uranium, and their order, may be quite different, or they may vanish.", "r²SCAN puts the filled 5f levels of uranium too high and the empty ones too low, so the real gap may be much wider than r²SCAN's.", "With spin–orbit coupling a gap in r²SCAN+rVV10 is usually too narrow, so it needn't be nearer the real one than the gap without.", "r²SCAN+rVV10 can choose the wrong magnetic order, or give one to a crystal that really has none."], "structure": {"cell": {"a": 7.264, "b": 12.543, "c": 7.78, "beta": 107.93}, "sites": [["Rb", "2a", 0, 0, 0], ["Rb", "4g", 0, 0.3232, 0], ["U", "2d", 0, 0.5, 0.5], ["Sn", "4h", 0, 0.1653, 0.5], ["S", "4i", 0.2593, 0, 0.6965], ["S", "8j", 0.2176, 0.3462, 0.6922]], "relaxed_in": "r²SCAN+rVV10", "starting_structure": "a calculated one from the Alexandria database"}, "values": {"refractive_index_at_long_wavelengths": 2.54, "electronic_permittivity": 6.47, "refractive_index_at_589_nm": 2.97, "refractive_index_at_589_nm_by_polarisation": {"perpendicular to the ab plane": 2.45, "at 24° from a": 3.18, "at 24° from b": 3.21}, "birefringence_at_long_wavelengths": 0.372, "birefringence_at_589_nm": 0.761, "abbe_number": null, "onset_of_direct_absorption_at_1_per_μm_eV": 1.95, "onset_above_band_gap_eV": 0.26, "onset_of_direct_absorption_at_10_per_μm_eV": 2.37, "direct_absorption_at_589_nm_per_μm": 4.9, "efficiency_of_an_ideal_solar_cell_0.5_μm_thick_by_direct_absorption_percent": 20.5}, "ground_state": {"method": "r²SCAN+rVV10", "program": "dft", "energy_above_hull_meV_per_atom": 5, "magnetic_order": "antiferromagnetic"}, "notes_on_the_results": {"notes": ["Every transition is moved up by 0.62 eV, which makes the least direct gap 1.71 eV, as in HSE06. The band gap in HSE06 is 1.69 eV, and without phonons nothing is absorbed between the two.", "The transition across r²SCAN+rVV10's least direct gap is forbidden or nearly so: its Kane energy 2|p|²/m is under 0.01 eV. The first transition at that point whose mean Kane energy is 1 eV or more lies 1.98 eV higher.", "Some polarisation reaches 1 per μm at 1.92 eV, and at 2.38 eV all of them do, a spread of 0.46 eV. The first polarisation lies at 28° from a and the last perpendicular to the ab plane, 89° apart.", "Up to 9 eV, the mean ε₂, smoothed by 0.1 eV, has peaks of 2.9 at 2.5 eV, 9.1 at 4.1 eV, 9.8 at 5.3 eV and 7.7 at 6.6 eV.", "Light of 589 nm lies above the direct gap, so the index there is the real part of a complex one, which we haven't tested and which can change fast with the wavelength. The mean index doesn't rise from 656 nm to 486, where it is 2.88 and 2.77, so it has no Abbe number.", "Sunlight (AM1.5G) offers 22.8 mA/cm² above the band gap of 1.69 eV, of which a film 500 nm thick on a mirror, with no reflection at its front, absorbs 16.1. With only the radiative loss of a perfect absorber with that gap, a film's efficiency would be 20.5%."]}, "run_times": {"this_property": ["HSE06 single point with band energies, 2 runs (24 atoms, 18 k-points, bands at 7 k-points, spin-polarised): 21 to 24 min each on 32 vCPUs (Intel Xeon).", "PBEsol+U single point, 2 runs (24 atoms, 4 k-points, spin-polarised): 24 to 45 s each on 4 vCPUs (Intel Xeon).", "PBEsol+U single point (24 atoms, 4 k-points, spin-polarised): 75 s on 16 vCPUs (AMD EPYC).", "PBEsol+U search for the lowest filling of the orbitals (24 atoms, 4 k-points, spin-polarised, light settings): 7.2 min on 4 vCPUs (Intel Xeon).", "r²SCAN+rVV10 single point with independent-particle optics, 2 runs (24 atoms, 90 k-points, spin-polarised): 96 s (1 k-point for the optics, 61 empty bands) and 42 min (144 empty bands, k·p interpolation between the k-points) on 16 vCPUs (AMD EPYC).", "Together these used 36 vCPU-hours."]}}